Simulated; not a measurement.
{"material": "amorphous Al₂O₃", "defect": "Pb in place of Al", "method": "These results are calculated by density functional theory, in the hybrid HSE06 unless a key names another functional. The film is modelled by 6 periodic cells, with no surface, which were chosen from 8 for a low energy and a wide gap. First the learned potential PET-MAD-S 1.6 quenched them from the melt at about 60 K/ps, with springs to keep hot anions from pairing. r²SCAN then aged each by keeping whichever of over 100 local disturbances lowered it, and r²SCAN+rVV10 relaxed it to zero stress. Plain r²SCAN then relaxed its atoms once more. Each site is a random Al atom of a cell. The film only relaxes about the defect, and isn't melted or annealed with it, so an impurity that was there during growth may be bonded otherwise. Our plane-wave PAW DFT code relaxed each charge at fixed volume and spin, first in r²SCAN (500 eV) from distorted starts and from the neighbouring charges' structures, and then in HSE06 (450 eV) from the best of those, at the k-point (¼, ¼, ¼), with Γ too for the band edges. Spin–orbit coupling and zero-point motion are left out. Charged cells have Kumagai and Oba's correction, and vertical levels that of Gake et al., both in our own code, with the film's dielectric constants from perturbation theory in r²SCAN, at Γ in one to three of its cells.", "known_error": "In our tests, mostly on vacancies, H and main-group guests in oxides and nitrides, a site's thermodynamic level in HSE06 moved by 0.05 eV in VASP at the same structures (root mean square), by 0.2 in a cell four times as large, and by 0.2 with 60% more starts, which moved a mean of six sites by 0.1. Most hardly moved, and a few by 1 eV or more. Those starts moved HSE06's vertical levels by 0.4 eV, and formation energies in both HSE06 and r²SCAN by 0.2, apart from two sites in Si₃N₄. Where we compared them, HSE06's gaps of such cells lay from about 1.5 eV under measured ones (SiO₂ and AlN) to about 1 over (Nb₂O₅), so whether a level near an edge is in a real film's gap isn't settled.", "check_against_measurements": "In HSE06, eleven vertical levels in amorphous oxides were 0.9 eV from measured absorption, photoemission and detrapping energies (root mean square), which misses our bar of 0.6, though an absorption also has the attraction that these leave out. The error in a change was 1.2 eV, against 2.1 for predicting none. HSE06's thermodynamic levels in two silicate glasses failed against redox potentials in melts: under 80% of pairs were in order, and changes were worse than predicting none. A melt compensates each charge and these cells don't, and the errors follow the defect's charge, by about 1 eV for each unit.", "definitions": "A level is the Fermi level at which two relaxed charges are equal in energy, whatever barrier lies between them. A vertical level keeps the atoms of its first charge, and has no attraction between electron and hole. Each method's edges are its own highest filled and lowest empty levels of the same cell with nothing added. They can be tail states, and they and the film's own traps can lie on the miscoordinated atoms that a fast quench leaves. U is the level at which a charge gains an electron less that at which it loses one. It is given only at sites where every carrier is on or beside the defect, and the spin on the Pb changes in both steps with no bond between anions made or broken, so its mean needn't be the difference of the mean levels. A carrier counts as spread if under about half of it lies in a sphere of 15 atoms' volume. So small a cell can't hold a shallow, hydrogen-like state. A state with no unpaired electron is spin-restricted. Each method has its own state of each charge, which is the lowest that it found, except that one with a spread carrier has to be 0.7 eV lower to count, and one with a carrier trapped elsewhere 0.5 eV. Charges that weren't tried can be lower, as the film itself can trap further carriers. A bond is any contact within 0.45 Å of the covalent radii's sum that no third atom bridges at over 80°. Formation energies have the Fermi level at the method's own valence edge, and exchange atoms with fcc Pb and fcc Al. They leave out what the glass itself gained, where undoing the defect shows a gain. If the Pb held all the change, its formal valence would be the charge plus 3. An atom's spin or share is that in its Voronoi cell.", "charges_tried": ["+1", "0", "−1"], "site": "6 of 6", "place_angstrom": [9.16, 10.41, 7.39], "bonds_of_the_Al_that_was_there_in_r2scan": "O at 1.73, O at 1.78, O at 1.78, O at 1.82 Å", "the_host_cells_atoms_by_number_of_bonds_in_r2scan": {"Al": {"4": 23, "5": 18, "6": 3}, "O": {"2": 2, "3": 60, "4": 4}}, "structure_before_relaxing_made_from_the_r2scan_host": {"lattice_angstrom": [[10.379, -0.126, -0.168], [-0.122, 10.994, 0.298], [-0.164, 0.294, 10.325]], "positions_angstrom": {"Al1": [9.37, 5.5, 9.98], "Al2": [4.65, 4.14, 8.92], "Al3": [6.24, 9.67, 0.53], "Al4": [5.31, 1.0, 8.33], "Al5": [2.15, 4.43, 6.67], "Al6": [10.15, 7.38, 1.06], "Al7": [6.72, 7.25, 6.27], "Al8": [5.57, 5.66, 3.26], "Al9": [0.75, 8.6, 6.04], "Al10": [1.83, 10.7, 7.97], "Al11": [3.55, 9.36, 9.43], "Al12": [1.16, 7.33, 8.89], "Al13": [2.05, 1.73, 5.33], "Al14": [7.47, 1.43, 6.8], "Al15": [10.28, 11.08, 3.56], "Al16": [8.65, 8.2, 3.78], "Al17": [3.04, 5.98, 4.01], "Al18": [3.95, 3.55, 1.84], "Al19": [4.0, 6.62, 7.93], "Al20": [2.92, 0.42, 2.65], "Al21": [7.67, 2.97, 0.29], "Al22": [0.22, 1.63, 0.87], "Al23": [8.01, 4.48, 5.14], "Al24": [8.55, 0.62, 9.44], "Al25": [1.61, 8.7, 3.57], "Al26": [1.1, 4.72, 2.21], "Al27": [7.91, 8.29, 9.04], "Al28": [9.87, 2.8, 3.22], "Al29": [7.86, 5.78, 2.03], "Al30": [0.35, 6.05, 4.68], "Al31": [4.38, 8.55, 2.34], "Al32": [7.7, 0.39, 2.15], "Al33": [0.78, 10.07, 10.88], "Al34": [10.03, 5.36, 7.37], "Al35": [4.69, 3.72, 5.64], "Al36": [6.99, 10.04, 4.84], "Al37": [2.98, 2.4, 10.17], "Al38": [3.97, 9.02, 6.15], "Al39": [5.11, 0.81, 4.88], "Al40": [5.52, 6.89, 0.17], "Al41": [7.06, 4.31, 7.69], "Al42": [6.58, 2.65, 3.2], "Al43": [0.52, 2.28, 8.1], "O44": [4.55, 5.19, 4.71], "O45": [7.18, 8.22, 4.81], "O46": [6.41, 8.48, 9.95], "O47": [0.77, 9.97, 4.61], "O48": [6.97, 5.53, 6.29], "O49": [1.69, 1.3, 7.05], "O50": [0.57, 3.09, 1.83], "O51": [8.92, 2.34, 10.09], "O52": [8.6, 4.95, 8.4], "O53": [5.81, 9.51, 2.21], "O54": [10.44, 4.52, 3.46], "O55": [5.61, 1.06, 6.58], "O56": [8.2, 3.13, 3.87], "O57": [7.76, 3.13, 6.46], "O58": [5.17, 9.98, 5.28], "O59": [2.89, 7.78, 8.69], "O60": [2.81, 4.63, 2.67], "O61": [3.76, 3.77, 0.11], "O62": [8.71, 7.18, 10.12], "O63": [7.9, 10.87, 6.22], "O64": [0.64, 3.85, 7.33], "O65": [8.39, 4.48, 0.94], "O66": [7.63, 10.67, 0.83], "O67": [3.2, 5.08, 7.87], "O68": [5.5, 3.97, 2.48], "O69": [1.29, 2.3, 9.73], "O70": [0.74, 8.18, -0.24], "O71": [4.92, 7.58, 6.72], "O72": [1.93, 5.6, 5.42], "O73": [5.42, 2.56, 4.56], "O74": [4.33, 7.06, 3.25], "O75": [9.32, 1.2, 2.35], "O76": [6.41, 3.8, 9.38], "O77": [3.05, 9.62, 2.83], "O78": [6.94, 1.99, 1.59], "O79": [3.31, 0.85, 4.36], "O80": [7.06, 1.18, 8.53], "O81": [4.19, 8.06, 0.6], "O82": [9.46, 1.14, 7.66], "O83": [2.98, 3.16, 5.77], "O84": [8.5, 10.0, 3.59], "O85": [2.47, 8.45, 5.41], "O86": [6.21, 6.28, 1.62], "O87": [0.34, 5.85, 1.19], "O88": [2.14, 10.47, 9.74], "O89": [10.05, 7.63, 4.68], "O90": [1.61, 6.89, 3.4], "O91": [10.93, 8.78, 1.91], "O92": [3.58, 1.74, 1.61], "O93": [5.32, 3.91, 7.24], "O94": [10.02, 11.2, 10.48], "O95": [4.12, 2.17, 8.88], "O96": [3.39, 10.0, 7.56], "O97": [0.5, 5.73, 9.14], "O98": [4.87, 10.58, 9.69], "O99": [1.16, 11.48, 2.37], "O100": [6.63, 0.63, 3.67], "O101": [5.1, 6.08, 9.18], "O102": [7.79, 7.94, 7.4], "O103": [0.53, 7.24, 7.24], "O104": [0.4, 9.88, 7.29], "O105": [7.31, 5.49, 3.72], "O106": [0.53, 1.77, 4.43], "O107": [8.49, 9.93, 8.92], "O108": [8.81, 7.24, 2.33], "O109": [9.52, 5.26, 5.68], "Pb110": [9.16, 10.41, 7.39]}}, "gap_in_hse06_ev": 5.28, "gap_in_r2scan_ev": 4.16, "levels": [{"charges": "+1/0", "above_valence_edge_in_hse06_ev": 1.5, "below_conduction_edge_in_hse06_ev": 3.77, "above_valence_edge_in_r2scan_ev": 0.49}, {"charges": "0/−1", "above_valence_edge_in_hse06_ev": 1.33, "below_conduction_edge_in_hse06_ev": 3.95, "above_valence_edge_in_r2scan_ev": 0.58}, {"charges": "+1/−1", "above_valence_edge_in_hse06_ev": 1.42, "below_conduction_edge_in_hse06_ev": 3.86, "above_valence_edge_in_r2scan_ev": 0.54}], "vertical_levels": [{"from_charge": "+1", "to_charge": "0", "above_valence_edge_in_hse06_ev": 3.42, "below_conduction_edge_in_hse06_ev": 1.86}, {"from_charge": "0", "to_charge": "+1", "above_valence_edge_in_hse06_ev": -0.3, "below_conduction_edge_in_hse06_ev": 5.58, "notes_on_hse06": ["Here it lies within the valence band."]}, {"from_charge": "0", "to_charge": "−1", "above_valence_edge_in_hse06_ev": 2.59, "below_conduction_edge_in_hse06_ev": 2.68}, {"from_charge": "−1", "to_charge": "0", "above_valence_edge_in_hse06_ev": 0.3, "below_conduction_edge_in_hse06_ev": 4.98}], "u_by_charge_in_hse06_ev": {"0": -0.18}, "states_in_hse06": [{"charge": "+1", "unpaired_electrons": 0, "lowest_of_the_charges_tried_at_fermi_levels": "below 1.42 eV", "formation_energy_in_r2scan_ev": 5.67, "correction_included_in_hse06_ev": 0.42, "bonds_of_the_added_Pb": "O at 1.98, O at 2.04, O at 2.09, O at 2.17, O at 2.35 Å", "other_minima": [{"uncorrected_energy_over_this_in_hse06_ev": 0.77, "unpaired_electrons": 2, "carriers": "some trapped elsewhere in the film"}], "unpaired_electrons_tried_in_either_method": [0, 2], "starts": {"HSE06": 2, "r²SCAN": 17}, "largest_force_ev_per_angstrom": 0.018, "relaxed_positions_of_atoms_that_moved_over_0.15_angstrom": {"Al14": [7.22, 1.6, 6.7], "Al15": [10.54, 11.27, 3.57], "Al31": [4.22, 8.43, 2.29], "Al36": [6.42, 9.71, 3.97], "O45": [7.04, 8.11, 4.66], "O53": [5.73, 9.31, 2.29], "O55": [5.45, 1.0, 6.6], "O58": [5.03, 9.91, 5.11], "O63": [7.77, 11.32, 5.93], "O66": [7.49, 10.78, 0.82], "O73": [5.6, 2.55, 4.7], "O78": [7.09, 2.11, 1.62], "O82": [9.57, 1.12, 7.82], "O84": [8.15, 9.88, 3.35], "O100": [6.38, 0.58, 3.42], "O102": [7.74, 8.22, 7.33], "O104": [0.53, 9.76, 7.27], "O106": [0.65, 1.88, 4.44], "O107": [8.46, 9.91, 9.1], "Pb110": [8.92, 10.25, 7.15]}}, {"charge": "0", "unpaired_electrons": 1, "carriers": "on or beside the defect", "formation_energy_in_r2scan_ev": 6.16, "bonds_of_the_added_Pb": "O at 2.12, O at 2.17, O at 2.26, O at 2.30 Å", "atoms_with_most_spin": [{"atom": "Pb110", "spin": 0.33}, {"atom": "O63", "spin": 0.22, "from_the_added_atom_angstrom": 2.2, "bonds": "Al at 1.75, Al at 1.90, Pb at 2.17 Å"}, {"atom": "O104", "spin": 0.16, "from_the_added_atom_angstrom": 2.3, "bonds": "Al at 1.74, Al at 1.77, Pb at 2.26 Å"}, {"atom": "O102", "spin": 0.11, "from_the_added_atom_angstrom": 2.3, "bonds": "Al at 1.75, Al at 1.75, Pb at 2.30 Å"}], "other_minima": [{"uncorrected_energy_over_this_in_hse06_ev": 0.3, "unpaired_electrons": 1}], "unpaired_electrons_tried_in_either_method": [1], "starts": {"HSE06": 2, "r²SCAN": 21}, "largest_force_ev_per_angstrom": 0.026, "relaxed_positions_of_atoms_that_moved_over_0.15_angstrom": {"Al7": [6.57, 7.29, 6.18], "Al14": [7.87, 1.75, 7.04], "Al15": [10.64, 11.28, 3.55], "Al31": [4.2, 8.38, 2.29], "Al32": [7.84, 0.45, 2.12], "Al36": [6.42, 9.67, 3.91], "Al39": [5.7, 0.71, 5.18], "Al41": [7.04, 4.49, 7.73], "O45": [7.06, 8.09, 4.65], "O53": [5.7, 9.29, 2.28], "O55": [4.94, 0.97, 6.7], "O57": [7.85, 3.36, 6.57], "O63": [7.35, 11.52, 6.14], "O68": [5.47, 3.85, 2.58], "O73": [5.7, 2.48, 4.76], "O75": [9.45, 1.13, 2.43], "O78": [7.14, 2.08, 1.62], "O84": [8.16, 9.85, 3.35], "O99": [1.29, 11.49, 2.25], "O100": [6.49, 0.55, 3.4], "O102": [7.58, 8.08, 7.38], "O104": [0.55, 9.77, 7.31], "O106": [0.65, 1.88, 4.45], "Pb110": [8.73, 9.99, 6.81]}}, {"charge": "−1", "unpaired_electrons": 0, "carriers": "on or beside the defect", "lowest_of_the_charges_tried_at_fermi_levels": "above 1.42 eV", "formation_energy_in_r2scan_ev": 6.75, "correction_included_in_hse06_ev": 0.0, "bonds_of_the_added_Pb": "O at 2.21, O at 2.25, O at 2.39, O at 2.50 Å", "unpaired_electrons_tried_in_either_method": [0, 2], "starts": {"HSE06": 1, "r²SCAN": 33}, "largest_force_ev_per_angstrom": 0.026, "relaxed_positions_of_atoms_that_moved_over_0.15_angstrom": {"Al7": [6.54, 7.26, 6.19], "Al12": [1.09, 7.46, 8.8], "Al14": [7.88, 1.72, 7.02], "Al15": [10.64, 11.29, 3.56], "Al31": [4.2, 8.37, 2.3], "Al32": [7.85, 0.45, 2.11], "Al35": [4.75, 3.58, 5.71], "Al36": [6.41, 9.68, 3.92], "Al39": [5.72, 0.73, 5.23], "Al41": [7.04, 4.47, 7.71], "O45": [7.05, 8.08, 4.67], "O46": [6.39, 8.45, 10.1], "O53": [5.69, 9.29, 2.29], "O55": [4.86, 1.06, 6.69], "O57": [7.84, 3.35, 6.56], "O63": [7.28, 11.54, 6.15], "O68": [5.47, 3.84, 2.56], "O71": [4.78, 7.54, 6.63], "O73": [5.68, 2.49, 4.73], "O75": [9.45, 1.13, 2.44], "O78": [7.15, 2.09, 1.6], "O79": [3.18, 0.82, 4.26], "O82": [9.45, 1.28, 7.7], "O84": [8.15, 9.84, 3.35], "O95": [4.19, 2.25, 9.01], "O96": [3.46, 9.88, 7.63], "O99": [1.29, 11.49, 2.26], "O100": [6.48, 0.56, 3.38], "O102": [7.45, 7.99, 7.44], "O104": [0.73, 9.65, 7.44], "O106": [0.65, 1.89, 4.46], "O107": [8.33, 9.96, 8.85], "Pb110": [8.7, 9.88, 6.68]}}]}